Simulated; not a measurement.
{"formula": "Sc3Rh2PtGa3", "space_group": "P-62m", "property": "plasma frequency and Fermi velocity", "method": {"name": "r²SCAN", "program": "The DFT code and BoltzTraP2 26.3.1", "known_error": "In our tests on 28 metals, its plasma frequencies missed the measured ones by 13% in the median and were mostly too high, most of all in the magnets Fe and FeSn, at 1.7 and 2.6 times the measured."}, "notes": ["BoltzTraP2 interpolated the bands from 760 irreducible k-points. The sums over the Fermi surface are at 300 K, without spin–orbit coupling. The plasma frequency is Drude's, unscreened. All electrons are taken to have one mean free path λ, which isn't calculated. Correlations that make electrons heavier are left out."], "values": {"plasma_frequency_eV": 3.69, "rms_fermi_velocity_1e5_m_per_s": 3.7, "resistivity_times_mean_free_path_1e-16_ohm_m2": 15.0, "lowest_plasma_frequency_eV": 3.16, "highest_plasma_frequency_eV": 4.57, "resistivity_times_mean_free_path_along_best_axis_1e-16_ohm_m2": 11.9, "resistivity_times_mean_free_path_along_worst_axis_1e-16_ohm_m2": 17.3}, "structure": {"cell": {"a": 7.073, "c": 3.523}, "sites": [["Sc", "3f", 0.4016, 0, 0], ["Rh", "2d", "1/3", "2/3", 0.5], ["Pt", "1a", 0, 0, 0], ["Ga", "3g", 0.731, 0, 0.5]], "relaxed_in": "r²SCAN", "starting_structure": "a calculated one from the Open Quantum Materials Database"}, "ground_state": {"method": "r²SCAN", "program": "dft", "energy_above_hull_meV_per_atom": 47, "magnetic_order": "none"}, "notes_on_the_results": {"notes": ["The plasma frequency is 3.16 eV in the ab plane and 4.57 along c, with a root mean square of 3.69. On their own k-mesh, these sums have 0.65 states per eV and atom at the Fermi level.", "The resistivity times λ is 17.3 × 10⁻¹⁶ Ω m² in the ab plane and 11.9 along c, with a harmonic mean of 15.0."]}, "run_times": {"this_property": ["r²SCAN single point with band energies (9 atoms, 396 k-points, bands at 56 k-points): 22 s on 4 vCPUs (AMD EPYC).", "r²SCAN single point with band energies, 6 runs (9 atoms, 396 k-points): from 11 s (bands at 140 k-points) to 27 s (bands at 760 k-points) on 16 vCPUs, summing to 1.8 min.", "BoltzTraP2, band interpolation and Boltzmann transport, 4 runs (9 atoms, 6 bands): from 7 s (56 irreducible k-points) to 9 s (760 irreducible k-points) on 4 vCPUs (AMD EPYC), summing to 33 s.", "Together these used 33 vCPU-minutes."]}}